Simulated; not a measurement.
{"formula": "Hf2Ga", "space_group": "P6_3/mmc", "property": "Bader charges", "method": {"name": "r²SCAN, with Bader's analysis of the density", "program": "our DFT code", "known_error": "In our tests on over 100 crystals, our DFT code's and VASP's mean charges of an element differed by 0.01 e in the median, and by about 0.3 e at most, in perchlorates, where our DFT code's match a calculation with all the electrons."}, "notes": ["Sites are numbered by element in the order of the structure's list, and are given only where an element's atoms differ by 0.05 e or more.", "A Bader charge is not an oxidation state: in a salt it's usually smaller, and in an alloy it also counts how the atoms share the space.", "Our own script averages the atoms' charges, and gives any maximum of the density on a bond between two like atoms of a non-metal or metalloid to those atoms.", "Electrons between the atoms, as in an electride, count as an atom's unless the density has a maximum there.", "The values leave out spin–orbit coupling."], "values": {"mean_charges_e": {"Hf": 0.73, "Ga": -1.46}, "charges_of_unlike_sites_e": {"Hf1": 0.59, "Hf2": 0.87}, "mean_basin_volumes_Å3": {"Hf": 17.8, "Ga": 22.1}}, "structure": {"cell": {"a": 4.788, "c": 5.804}, "sites": [["Hf", "2a", 0, 0, 0], ["Hf", "2c", "1/3", "2/3", 0.25], ["Ga", "2d", "1/3", "2/3", 0.75]], "relaxed_in": "r²SCAN", "starting_structure": "a calculated one from the Alexandria database"}, "ground_state": {"method": "r²SCAN", "program": "our DFT code", "energy_above_hull_meV_per_atom": 99, "magnetic_order": "none"}, "notes_on_the_results": {"notes": ["The remaining notes are on the crystal's structure and ground state.", "The crystal lies 99 meV per atom above another structure of this formula, a measured one (COD 1524524) in space group I4/mcm."]}, "run_times": {"this_property": ["Our DFT code, r²SCAN single point with Bader charges (6 atoms, 1,089 k-points): 41 s on 4 vCPUs (Intel Xeon)."]}}